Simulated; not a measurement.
{"formula": "MgSiO3", "space_group": "C2/c", "property": "point defect", "of": {"defect": "interstitial H"}, "method": {"name": "r²SCAN supercell at one k-point, searched from several starting structures in PBEsol, corrected for its size, and set against HSE06's band edges", "program": "VASP 6.6.1, with our DFT code for the band edges and the permittivity, and pydefect 0.10.1 for the correction", "known_error": "Hydrogen's levels were 0.07 eV from measured ones on average in eight semiconductors, though in wide gaps it came out deep where a shallow state is also seen; formation energies were 0.5 eV off for Schottky and Frenkel pairs, nearly all in halides, and a like calculation of neutral oxygen vacancies was 0.8 eV off."}, "notes": ["Charges from +1 to −1 were calculated, in a supercell of 80 atoms whose images lie 10.1 Å apart. There, at one mean-value k-point, away from Γ, VASP relaxed eleven defect structures with PBEsol, and then, with r²SCAN, the best at each charge that the defect held. A relaxation stops, often at its first step in the second functional, once it is predicted to gain under 4 meV more in the first or 8 meV in the second, and that gain is counted. One that runs out of steps may have up to 50 meV left. The size correction (after Kumagai and Oba) uses a static permittivity of 6.0 to 7.0 by axis.", "Only its likeliest places were calculated, so a lower one may have been missed. Only the nearest neighbours are listed, so longer bonds may be left out. HSE06 often makes so wide a gap too narrow, by a few tenths of an eV or, in the widest, by over 2 eV, so levels may lie further from one edge or both than is given, and one just inside the true gap may be missed. The edges' error also passes into the formation energies of charged states, and of those with a shallow or localised carrier.", "The remaining notes are on the crystal's structure and ground state.", "The gap in r²SCAN is typically 20 to 30% too narrow, by our tests."], "values": {"host_band_gap_eV": 6.58, "stable_charges": [1, -1], "transition_levels": [{"charges": "+1/-1", "above_valence_band_eV": 4.54, "below_conduction_band_eV": 2.05}], "formation_energy_with_fermi_level_at_valence_band_top_eV": {"+1": -1.99, "0": 3.52, "-1": 7.08}, "formation_energy_with_fermi_level_in_mid_gap_eV": 1.3, "growth_for_these_energies": {"favours_the_defect": "most", "chemical_potentials_from_elements_at_0_K_eV": {"H": -0.71}, "in_equilibrium_with": ["H₂ gas at 1000 K and 1 bar"]}}, "structure": {"cell": {"a": 10.064, "b": 8.719, "c": 5.309, "beta": 112.5}, "sites": [["Mg", "4e", 0, 0.0976, 0.25], ["Mg", "4e", 0, 0.7378, 0.25], ["Si", "8f", 0.2081, 0.4097, 0.2039], ["O", "8f", 0.1183, 0.0931, 0.6647], ["O", "8f", 0.1222, 0.2521, 0.1579], ["O", "8f", 0.1513, 0.4709, 0.8827]], "relaxed_in": "r²SCAN", "starting_structure": "a calculated one from the Materials Project"}, "ground_state": {"method": "r²SCAN", "program": "our DFT code", "energy_above_hull_meV_per_atom": 7, "magnetic_order": "none"}, "notes_on_the_results": {"notes": ["Aligned by the mean electrostatic potential, HSE06's valence-band top lies 0.87 eV below r²SCAN's, and its conduction-band bottom 0.24 eV above r²SCAN's, whose gap is 5.47 eV with the supercell's settings. Unless it is said below, a deep level stays put while those edges move, so its depth changes by that edge's shift.", "The level (+1/−1) takes more than one electron at once (negative U), and there the charge 0 lies 0.98 eV higher.", "At a charge of +1, it has 1 O at 1.01 Å. At a charge of −1, it has 1 Si at 1.56 Å.", "H₂ is taken as no richer than at 1000 K and 1 bar, and all else is at 0 K. Steam and hydrogen's other gaseous compounds are counted only as solids at 0 K, so in a crystal that hydrogen reduces easily the true formation energy is higher. With the Fermi level less than 1.99 eV above the valence-band top its energy is below zero, so it would form until it had pushed the Fermi level back.", "The remaining notes are on the crystal's structure and ground state.", "The crystal lies 7 meV per atom above another structure of this formula, a measured one (COD 1548551) in space group P2_1/c."]}, "run_times": {"this_property": ["Our DFT code, r²SCAN single point (20 atoms, 45 k-points): 10 s on 4 vCPUs (AMD EPYC 7R43).", "Our DFT code, HSE06 single point with band energies (20 atoms, 30 k-points, bands at 1 k-point): 41 s on 16 vCPUs (AMD EPYC).", "Our DFT code, r²SCAN single point with band energies (20 atoms, 100 k-points, bands at 4 k-points): 12 s on 4 vCPUs (AMD EPYC).", "Our DFT code, r²SCAN DFPT Γ-point phonons, permittivity and Born charges with their ground state (20 atoms, 45 k-points, further k-points of its own for the field's response): 2.0 min on 4 vCPUs (Intel Xeon Platinum 8488C).", "pydefect, finite-size charge corrections, 11 runs: 2 to 3 s each on 4 vCPUs (AMD EPYC), summing to 26 s.", "Its runs, timed or not, include those on the perfect crystal, and any on an element, but not those behind its hull of competing phases."]}}